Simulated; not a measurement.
{"formula": "Ca3Ag4Sn2", "space_group": "C2/m", "property": "optical response and colour of a metal", "method": {"name": "r²SCAN", "program": "dft", "known_error": "In our tests on 21 metals, its reflectance near 633 nm missed the measured one by 4 percentage points in the median, but by 19 to 28 in copper, TiN and AuAl₂, and in an earlier test by 38 in VN."}, "notes": ["The spectrum is that of independent particles, without local fields or spin–orbit coupling. The free electrons' damping isn't calculated, but taken as 0.1 eV. The transitions between bands are smeared by 0.1 eV, and their lifetimes, which would smooth peaks and dips, are left out.", "A reflectance is a flat surface's at normal incidence, and the colour is that of its mirror reflection in daylight. They and ε are means over polarisations. The film is free-standing and has that mean ε, and the sunlight is AM1.5G. The sphere is far smaller than the wavelength, and a value for a range is a mean over photon energy. The dip is the lowest clear local minimum from 390 to 750 nm, and its place is only rough.", "r²SCAN puts the filled d bands of Ag too high, so any transitions from them begin too low, in a true metal by some tenths of an eV.", "The lowest plasmon is taken as the first energy at which ε₁ rises through zero with an ε₂ under 2, or under 5 if that zero is sharp. The strongest peak of energy loss can lie far higher. Over 8 eV ε₁ often grazes zero, so the plasmon can be many eV wide, and another zero could have counted. Its energy hasn't been tested against measurement."], "structure": {"cell": {"a": 11.087, "b": 4.756, "c": 9.161, "beta": 114.78}, "sites": [["Ca", "2a", 0, 0, 0], ["Ca", "4i", 0.3484, 0, 0.3162], ["Ag", "4i", 0.0879, 0, 0.422], ["Ag", "4i", 0.2823, 0, 0.9467], ["Sn", "4i", 0.3651, 0, 0.6991]], "relaxed_in": "r²SCAN", "starting_structure": "a calculated one from the Alexandria database"}, "values": {"unscreened_plasma_energy_of_free_electrons_eV": 3.83, "least_unscreened_plasma_energy_over_polarisations_eV": 2.95, "polarisation_of_plasmon_and_onset": "in the direction in which the crystal conducts best", "lowest_plasmon_eV": 10.93, "interband_onset_eV": null, "reflectance_percent": {"450 nm": 56, "550 nm": 62, "633 nm": 56, "650 nm": 56}, "permittivity_at_633_nm": {"ε1": -3.6, "ε2": 19}, "dip_in_reflectance": {"wavelength_nm": 700, "reflectance_percent": 53}, "interband_ε2": {"0.5 eV": 42, "0.75 eV": 28, "1 eV": 23, "1.25 eV": 22, "1.5 eV": 20, "2 eV": 18, "3 eV": 5.9, "5 eV": 5.0}, "plasmonic_quality_−ε1/ε2_at_633_nm": 0.19, "colour_CIELAB": {"L*": 82, "a*": -5, "b*": 3, "C*": 6}, "sunlight_absorbed_by_an_opaque_piece_percent": 41, "daylight_through_a_10_nm_film_percent": 28, "width_of_hyperbolic_range_eV": 0.0, "absorption_of_a_small_sphere_in_water_um2_per_um3": {"400 to 700 nm": 27, "700 to 1350 nm": 6.8}, "mean_interband_ε2_from_800_to_2500_nm": 25}, "ground_state": {"method": "r²SCAN", "program": "dft", "energy_above_hull_meV_per_atom": 61, "magnetic_order": "none"}, "notes_on_the_results": {"notes": ["The free electrons' plasma energy is 3.83 eV (4.6 along b, 3.8 at 4° from c and 2.9 nearly perpendicular to the bc plane). The plasmon is given for light polarised in the direction in which the crystal conducts best. That polarisation's ε₁ first rises through zero at 1.69 eV, but with an ε₂ of 15 that is too damped to count as a plasmon. The lowest zero that is sharp, or has little loss, is the plasmon at 10.93 eV.", "Up to 8 eV, the mean ε₂ of the transitions between bands has a local peak of 7.2 at 4.1 eV. For light polarised in the direction in which the crystal conducts best, the ε₂ of the transitions between bands is already over 1 at 0.3 eV, the lowest energy that is looked at, so no onset is given. A clear window, in which it stays under 1 just above the plasmon, is looked for only where the plasmon lies under 5 eV.", "At 633 nm, depending on the polarisation, the reflectance runs from 53 to 62%, a contrast of 9 points.", "Between 0.5 and 5 eV, a small sphere of it in water absorbs with its most prominent peak at 3.24 eV, where its cross-section for each volume is 62 μm² per μm³ and ε is −3.1 + 4.2i for the polarisation that absorbs most. By 5 eV that cross-section has risen further, to 91. The sphere's plasmon needs ε₁ near −3.5 and a small ε₂.", "From 3.36 eV to 4.33 eV, ε₁ is negative for one polarisation and positive for another, and that is the widest of several such stretches. But to count as hyperbolic it has to be larger in size than ε₂ in both, and no such range is 0.05 eV wide. Within that stretch it comes nearest at 3.65 eV, where ε is −0.63 + 3.9i at 14° from a and 0.98 + 6.3i at 11° from c."]}, "run_times": {"this_property": ["r²SCAN single point with independent-particle optics (9 atoms, 288 k-points, 146 bands, k·p interpolation between the k-points): 3.1 min on 4 vCPUs (AMD EPYC)."]}}